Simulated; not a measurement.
{"formula": "ZrMnSb2", "space_group": "P-3m1", "property": "Mössbauer parameters", "of": {"nucleus": "121Sb"}, "method": {"name": "r²SCAN", "program": "dft", "known_error": "In our tests its isomer shifts missed 16 measured ones by 0.5 mm/s on average, and its quadrupole couplings missed 83 measured ones of various elements, three of them Sb's, by 10% in the median."}, "notes": ["The parameters are for atoms at rest. Velocities are for the γ ray of 37.13 keV. The coupling is eQVzz, for the ground level's tabulated quadrupole moment Q of −543 mb (Stone, IAEA, INDC(NDS)-0833, 2021).", "The hyperfine field rests on the calculated magnetic order, leaves out its orbital and dipolar parts, and isn't given as a value. At Sb in Pd₂MnSb it was 15% too large (Phys. Rev. C 13, OSTI 7362589).", "The isomer shift is against InSb, from the density at the nucleus by a straight line that is fitted to the measured shifts of 16 sites. In our tests that line put InSb itself at +0.47 mm/s, and not at zero. How well it ranks similar crystals hasn't been tested.", "Spin–orbit coupling is left out, which can move the gradients at and beside Sb. In our tests it moved some heavy elements' by next to nothing, and Bi's in Bi₂Se₃ by over half.", "The gradients are those of the magnetic state, whose order, uneven filling of the orbitals or slight distortion can give a site a gradient or an asymmetry that the structure's symmetry forbids.", "The remaining notes are on the crystal's structure and ground state.", "r²SCAN can give a metal moments that are too large, or that the real one lacks, and can choose the wrong order."], "structure": {"cell": {"a": 4.062, "c": 6.592}, "sites": [["Zr", "1a", 0, 0, 0], ["Mn", "1b", 0, 0, 0.5], ["Sb", "2d", "1/3", "2/3", 0.269]], "relaxed_in": "r²SCAN", "starting_structure": "a calculated one from the Alexandria database"}, "values": {"sites": {"Sb": {"isomer_shift_mm_per_s": 1.03, "quadrupole_coupling_mm_per_s": -0.81, "Vzz_1e21_V_per_m2": 1.84, "asymmetry": 0, "Vzz_axis": "along c", "contact_hyperfine_field_T": null}}}, "ground_state": {"method": "r²SCAN", "program": "dft", "energy_above_hull_meV_per_atom": 0, "magnetic_order": "ferromagnetic"}, "notes_on_the_results": {"notes": ["At Sb the calculation gives a contact hyperfine field of +12.3 T, counted as positive along the crystal's net spin moment.", "By Löwdin's projections, Sb's valence shell holds 1.65 s and 3.88 p electrons, of which the p orbital along the axis of Vzz holds 1.30 electrons, and the two across it 1.29 each on average. These counts move charge from anions to cations, so they compare only between sites with like neighbours, and to about 0.03 electron. In our tests an imbalance of under 0.2 electron followed the gradient poorly. In a few test crystals an s electron was worth about −19 mm/s of shift, and a p electron +1."]}, "run_times": {"this_property": ["r²SCAN single point with electric field gradients, 2 runs (4 atoms, spin-polarised): 41 s (5,200 k-points) and 80 s (12,150 k-points) on 16 vCPUs (AMD EPYC).", "r²SCAN single point (4 atoms, 3,072 k-points, spin-polarised): 27 s on 16 vCPUs (AMD EPYC).", "Together these used 39 vCPU-minutes."]}}